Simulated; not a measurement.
{"formula": "Ba2SrBiO6", "space_group": "P2_1/c", "property": "orbital make-up of the electronic states", "method": {"name": "r²SCAN, with Löwdin's projections of the states", "program": "our DFT code", "known_error": "In our tests on 61 crystals, our DFT code and VASP agreed within 0.05 eV on a centre and 1 point on a share nine times in ten, but another choice of orbitals often changes a share by 10 to 60% of itself, and typically moves a centre by 0.1 eV, or by 0.3 for an early metal's d and 0.7 for a metal's p."}, "notes": ["Our DFT code projects the states on free atoms' orbitals, made orthogonal by Löwdin's method, and our own script averages over energy, so counts and shares are approximate.", "A shell's centre is the mean energy of the middle 80% of its filled states, over all its element's atoms, and its marks are the means around their 10% and 90% points. Its count includes its share of the bonds, so a formally empty shell has one too.", "What a shell has below the lowest energy that is counted, as in the 2s bands of N, O and F, is left out, so its count can be short.", "Energies are from the Fermi level, and states are counted down to −12 eV, or −17 for Ba 5p and Bi 6s. A shell may have gaps between its marks, so its centre is a mean and needn't be a level. Weight in a distant band can pull a mark far out, and the centre too.", "Densities of states are of both spins, and are converged to about 5%, except beside narrow peaks and in dips. Those at the Fermi level are averaged over about 0.1 eV, so beside a steep edge they take in its tail.", "The rest of the states lies in shells that aren't named, such as most elements' outer s, or in no orbital, as between the atoms. Most metals' empty p shells aren't projected on, so their neighbours' counts and shares take in part of that weight.", "The empty d shells of Ba and Sr are projected on for the shares, and not for the counts.", "The d shells of Ba and Sr are wide enough to take in part of the neighbours' states, so their weight at the Fermi level can be too high.", "These states are calculated without spin–orbit coupling, which would split Ba 5p and Bi 6p.", "The remaining notes are on the crystal's structure and ground state.", "r²SCAN can give a metal moments that are too large, or that the real one lacks, and can choose the wrong order."], "caution": "The crystal's structure or ground state is in some doubt; see the notes after the results.", "structure": {"cell": {"a": 6.223, "b": 6.305, "c": 10.778, "beta": 125.1}, "sites": [["Ba", "4e", 0.2602, 0.0357, 0.7491], ["Sr", "2a", 0, 0, 0], ["Bi", "2d", 0.5, 0, 0.5], ["O", "4e", 0.1857, 0.0297, 0.2703], ["O", "4e", 0.2756, 0.6972, 0.0408], ["O", "4e", 0.356, 0.2351, 0.05]], "relaxed_in": "r²SCAN", "starting_structure": "a calculated one from the Alexandria database"}, "values": {"filled_shells": {"Ba 5p": {"electrons_per_atom": 5.9, "centre_eV": -10.41, "lower_mark_eV": -10.5, "upper_mark_eV": -10.0}, "Bi 6s": {"electrons_per_atom": 0.9, "centre_eV": -7.8, "lower_mark_eV": -8.7, "upper_mark_eV": -7.7}, "Bi 6p": {"electrons_per_atom": 1.1, "centre_eV": -3.2, "lower_mark_eV": -3.5, "upper_mark_eV": -2.9}, "O 2p": {"electrons_per_atom": 5.1, "centre_eV": -1.22, "lower_mark_eV": -3.5, "upper_mark_eV": -0.3}}, "states_at_the_fermi_level_per_eV_per_atom": 0.43, "mean_states_per_eV_per_atom_in_ranges_from_the_fermi_level": {"−1.5 to 0 eV": 1.53, "−0.3 to 0 eV": 0.75, "0 to 0.3 eV": 0.33, "0 to 1.5 eV": 0.067}, "shares_at_the_fermi_level_percent": {"O 2p": 95, "Ba 5d": 2, "Sr 4d": 1, "the rest": 3}, "states_at_the_fermi_level_per_eV_per_atom_of_its_element": {"Ba 5d": 0.042, "Sr 4d": 0.028, "Bi 6s": 0.001, "Bi 6p": 0.004, "O 2p": 0.68}}, "ground_state": {"method": "r²SCAN", "program": "our DFT code", "energy_above_hull_meV_per_atom": 62, "magnetic_order": "ferromagnetic", "kind_of_order_is_decided_in_this_method": false}, "notes_on_the_results": {"notes": ["Within 1.5 eV of the Fermi level the density of states, per eV and atom and averaged over about 0.1 eV, is highest (2.12) at −0.65 eV. It stays above half of that from −1.43 to −0.23 eV. Within 1.5 eV of the Fermi level it is lowest (0.000) at the upper end of that range.", "The remaining notes are on the crystal's structure and ground state.", "The magnetic order is undecided, since the lowest states are too close to rank with confidence.", "The crystal's carriers and moments are those of holes in its anions' p bands. A functional without exact exchange spreads such holes too far, and so can a hybrid on the same symmetric structure. A real crystal would probably trap them, on single anions or in bonds between two, and not be a magnetic metal."]}, "run_times": {"this_property": ["Our DFT code, r²SCAN single point with density of states, 2 runs (20 atoms, 144 k-points, 968-point k-mesh for the density of states, spin-polarised): 3.3 to 3.8 min each on 16 vCPUs (AMD EPYC).", "Of these, the runs added for the analysis of the shells (methods run: r²SCAN) used 61 vCPU-minutes.", "Of these, the runs added for the analysis of the Fermi level (methods run: r²SCAN) used 53 vCPU-minutes.", "A calculation may also rest on runs that weren't added for it."]}}